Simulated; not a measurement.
{"formula": "Cs3Ca2NpSe6", "space_group": "C2/m", "property": "Bader charges", "method": {"name": "r²SCAN+rVV10, with Bader's analysis of the density", "program": "our DFT code", "known_error": "In our tests on over 100 crystals, our DFT code's and VASP's mean charges of an element differed by 0.01 e in the median, and by about 0.3 e at most, in perchlorates, where our DFT code's match a calculation with all the electrons."}, "notes": ["A Bader charge is not an oxidation state: in a salt it's usually smaller, and in an alloy it also counts how the atoms share the space.", "Our own script averages the atoms' charges, and gives any maximum of the density on a bond between two like atoms of a non-metal or metalloid to those atoms.", "The values leave out spin–orbit coupling.", "The remaining notes are on the crystal's structure and ground state.", "A partly filled 5f shell has several states in r²SCAN, and a calculation can end in one that is up to 0.1 eV per atom above the lowest, with another gap and another ranking of the magnetic orders.", "The ground state's moments on neptunium are the spins alone, without the orbital moments that spin–orbit coupling brings. The real moments on neptunium, and their order, may be quite different, or they may vanish.", "r²SCAN puts the filled 5f levels of neptunium too high and the empty ones too low, so the real gap may be much wider than r²SCAN's.", "r²SCAN+rVV10 can choose the wrong magnetic order, or give one to a crystal that really has none."], "values": {"mean_charges_e": {"Cs": 0.77, "Ca": 1.5, "Np": 1.92, "Se": -1.21}, "mean_basin_volumes_Å3": {"Cs": 37.3, "Ca": 14.3, "Np": 19.7, "Se": 38.5}}, "structure": {"cell": {"a": 7.378, "b": 12.761, "c": 8.66, "beta": 106.39}, "sites": [["Cs", "2a", 0, 0, 0], ["Cs", "4g", 0, 0.3255, 0], ["Ca", "4h", 0, 0.1658, 0.5], ["Np", "2d", 0, 0.5, 0.5], ["Se", "4i", 0.2523, 0, 0.6908], ["Se", "8j", 0.2182, 0.3439, 0.6864]], "relaxed_in": "r²SCAN+rVV10", "starting_structure": "a calculated one from the Alexandria database"}, "ground_state": {"method": "r²SCAN+rVV10", "program": "our DFT code", "energy_above_hull_meV_per_atom": 37, "magnetic_order": "antiferromagnetic"}, "run_times": {"this_property": ["Our DFT code, r²SCAN+rVV10 single point with Bader charges (24 atoms, 60 k-points, spin-polarised): 87 s on 16 vCPUs (AMD EPYC)."]}}